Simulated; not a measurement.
{"formula": "Na3CeTh2Te6", "space_group": "C2/m", "property": "electric field gradients and quadrupole couplings", "method": {"name": "r²SCAN+rVV10", "program": "dft", "known_error": "In our tests on 74 crystals, none a known magnet or with a U, 83 quadrupole couplings lay typically 10% from the measured ones, but small ones can be far off, and in four salts with nearly degenerate d orbitals Fe's Mössbauer splittings were mostly 1.6 to 3 times too large."}, "notes": ["The gradients are for atoms at rest. Vzz is the tensor's principal value of largest size. A coupling is the size of eQVzz/h, for the isotope's tabulated quadrupole moment Q (Stone, IAEA, INDC(NDS)-0833, 2021). A site's number counts its element's sites in the structure's order.", "Spin–orbit coupling is left out, which can move the gradients at and beside Ce, Th and Te. In our tests it moved some heavy elements' by next to nothing, and Bi's in Bi₂Se₃ by over half.", "We haven't compared a gradient at Th with measurement, so the known error doesn't cover it.", "The gradients are those of the magnetic state, whose order, uneven filling of the orbitals or slight distortion can give a site a gradient or an asymmetry that the structure's symmetry forbids. Where it makes a site's atoms differ, the largest is given. An NQR line leaves out the hyperfine field of that order, which would split it.", "The remaining notes are on the crystal's structure and ground state.", "r²SCAN leaves the 4f electron of trivalent Ce at the Fermi level, which can make an insulator a metal. A partly filled 4f shell has several states in r²SCAN, and a calculation can end in one that is up to 0.1 eV per atom above the lowest.", "r²SCAN+rVV10 can give a metal moments that are too large, or that the real one lacks, and can choose the wrong order."], "caution": "Some of these results are doubtful; see the notes after them.", "structure": {"cell": {"a": 7.687, "b": 13.359, "c": 8.007, "beta": 108.77}, "sites": [["Na", "2a", 0, 0, 0], ["Na", "4g", 0, 0.335, 0], ["Ce", "2d", 0, 0.5, 0.5], ["Th", "4h", 0, 0.1662, 0.5], ["Te", "4i", 0.2449, 0, 0.7489], ["Te", "8j", 0.2517, 0.3305, 0.7481]], "relaxed_in": "r²SCAN+rVV10", "starting_structure": "a calculated one from the Alexandria database"}, "values": {"sites": {"Na1": {"Vzz_1e21_V_per_m2": -0.17, "asymmetry": 0.11, "Vzz_axis": "towards a neighbouring Te", "isotope": "23Na", "quadrupole_coupling_size_MHz": 0.42, "highest_NQR_line_MHz": 0.211}, "Na2": {"Vzz_1e21_V_per_m2": 0.08, "asymmetry": 0.54, "Vzz_axis": "at 83° to its shortest bond (to Te)", "isotope": "23Na", "quadrupole_coupling_size_MHz": 0.207, "highest_NQR_line_MHz": 0.108}, "Ce": {"Vzz_1e21_V_per_m2": null}, "Th": {"Vzz_1e21_V_per_m2": -2.48, "asymmetry": 0.02, "isotope": "229Th", "quadrupole_coupling_size_MHz": 186, "highest_NQR_line_MHz": 55.9}, "Te1": {"Vzz_1e21_V_per_m2": null}, "Te2": {"Vzz_1e21_V_per_m2": null}}}, "ground_state": {"method": "r²SCAN+rVV10", "program": "dft", "energy_above_hull_meV_per_atom": 35, "magnetic_order": "antiferromagnetic"}, "notes_on_the_results": {"notes": ["In 10²¹ V/m², Vzz comes out as −1.75 (asymmetry 0.04) at Ce. That isn't given as a value, since the f shell may be partly filled, and this calculation can't be relied on for which of its orbitals are filled.", "In 10²¹ V/m², Vzz comes out as +0.87 (asymmetry 0.21) at Te1 and +1.06 (asymmetry 0.31) at Te2. That isn't given as a value, since it changes much with the k-points.", "At Na2, a coarser mesh of k-points changes the gradient by 7%.", "At Th, a coarser mesh of k-points may change the gradient by up to a quarter, or by 0.04 × 10²¹ V/m² where it is small."]}, "run_times": {"this_property": ["r²SCAN+rVV10 single point with electric field gradients, 2 runs (24 atoms, spin-polarised): 21 min (300 k-points) and 27 min (147 k-points) on 32 vCPUs (Intel Xeon).", "r²SCAN+rVV10 single point with electric field gradients (24 atoms, 300 k-points, spin-polarised): 17 min on 16 vCPUs (Intel Xeon).", "r²SCAN+rVV10 single point with electric field gradients, with its SCF unconverged (24 atoms, 147 k-points, spin-polarised): 7.2 min on 16 vCPUs (AMD EPYC).", "Together these used 32 vCPU-hours."]}}